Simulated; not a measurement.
{"subject": "A step of wet etching: the Si–O bond of SiF–O at a corner of the cube Si₈O₁₂, whose other corners bear H, attacked in water by H₃PO₄, with 3 further water molecules", "context": "The cluster is a free molecule that stands for one site of SiO₂, with no lattice to hold it. The etchant is met in hot phosphoric acid. Clusters and etchants are crossed systematically, so this needn't be a workable etch, and one step's rate isn't a film's etch rate.", "cluster_smiles": "F[Si:1]12O[SiH]3O[SiH]4O[SiH]5O[SiH](O3)O[SiH](O[SiH](O5)O[SiH](O4)O1)[O:2]2", "etchant_smiles": "[OH:3]P(O)(O)=O", "numbered_atoms": "1 is the centre, 2 leaves it, and 3 or an atom like it attacks. Protons on N, O, S and halogens are free to move, so the names are of the starting forms.", "total_charge": 0, "method": {"search": "A learned potential (OrbMol-v2), with a correction for the solvent that we fitted to DFT, searched at random for the complexes, intermediates and saddles, with protons passing directly or by way of the other molecules. It kept only paths on which the named etchant breaks the named bond, though a water may bind the centre too, and which leave the cluster's other bonds whole. So an attack by another of the molecules, on another bond or on a capping group may be faster. Most of that search ran on a quicker network that we taught to copy the potential, which then refined the lowest. All structures are closed shells, so no path by way of radicals, or of the solid's own electrons and holes, was searched.", "structures_and_vibrations": "B3LYP-D4 in PySCF, in a C-PCM continuum of water with SMD's radii (but at least 2 Å for metals), then converged the lowest candidates, followed each saddle downhill to both its ends by relaxations in short steps, and gave the vibrations, by differences of its forces. Its basis is def2-SVP on H to F, and def2-TZVP on heavier atoms without the main groups' f functions, with diffuse functions on N, chalcogens and halogens. Every structure, vibration and energy here is from DFT or beyond. ", "energies": "Final energies are single points by PySCF, in the def2-TZVPD basis with density fitting, in SMD's continuum of water at 25 °C, with SMD18's radii for Br and I and at least 2 Å for each metal. Elements past Kr have def2's scalar-relativistic core potentials, and there is no other relativity, no spin–orbit coupling and no counterpoise correction. The second continuum is C-PCM, with 1.2 times the van der Waals radii (1.32 Å for H, and at least 2.4 Å for metals) and no surface tensions. The values in a vacuum are on the same structures. There most ions with two or more negative charges don't bind their last electrons, which only the basis holds in.", "charges_and_bond_orders": "Charges, Wiberg's bond orders (both in intrinsic atomic orbitals) and frontier levels are ωB97M-V's in SMD. Atoms are numbered by their lines in that point's own structure, and angles are in degrees.", "free_energies": "A free energy adds to each method's energy the zero-point and thermal terms of a rigid rotor and harmonic oscillator, with Grimme's free-rotor entropy for soft modes, at 1 mol/L. Each state is the lowest arrangement that was found for it, with no symmetry number or entropy of conformers, so values are for one bond. Changes of conformer and of hydrogen bonds, the moves of protons away from an intermediate's centre or within the reactants' and products' complexes, and a metal's uptake of water are all taken to be fast.", "barriers_and_rates": "The barrier is the largest rise in free energy along the path, from the separate reactants, their complex, or any intermediate that is reached before that rise's top. B3LYP-D4, with estimated thermal terms, judges which minima off the path are so reached. But where such a minimum seemed deep enough to raise the barrier, and its way in lay within about 30 kJ/mol of that top, ωB97M-V at 25 °C settles it for all methods. Every method's barrier is along the path that is lowest by ωB97M-V, which needn't be its own lowest. Rates are Eyring's, with no tunnelling or recrossing. The continuum is that of pure water at 25 °C at every temperature, which is a rough stand-in for a hot or concentrated bath, and its own entropy is counted in the energy. Bringing molecules together costs a gas's entropy here, so a barrier from the separate reactants probably grows too fast with temperature, by roughly 15 kJ/mol in 100 K, and these rates give no reliable activation energy."}, "known_errors": "These calculations missed their check against measurements, in every method. On 31 measured rates of molecules in water, ωB97M-V's barriers are 13 kJ/mol (17%) off on average, which is over a hundredfold in rate. It orders 49 of 53 clearly different pairs of molecules' rates rightly, but its differences are about as far off as the measured ones are large. Against 19 etch rates of Si, Ge and their compounds, each taken as one site's barrier, it's 27 kJ/mol (30%) off, and orders only 16 of 21 clear pairs rightly, so it doesn't predict selectivities. Its 22 activation energies are 30 kJ/mol (51%) too low on average. No molecule tested an oxidation, fluoride's attack on Si, or any bond of Si or Ge but Si–O, and nothing tested HfO₂, ZrO₂, a low-k film or any III–V compound but AlN. For Si–O bonds, ωB97M-V's barriers are 13 kJ/mol (19%) too high on average for four methylsiloxanes with H₃O⁺ and OH⁻, but 30 (30%) too low against six etch rates of silica. In our own tests, three new searches in place of the one, with an earlier and less thorough way of following them up, moved 102 barriers by 4 kJ/mol (6%) on average, 13 of them by over 10, and by at most 26. Converging and vibrating the structures again in a triple-zeta basis on every atom moved 21 smaller cases' barriers by 1.2 kJ/mol (1.4%) on average, and by at most 4. The forces leave out the grid's response. Adding it, on a finer grid, moved 34 structures' free energies by 0.3 kJ/mol on average (0.4% of a typical barrier), and by at most 3.", "separate_reactants": {"about": "The zero of every level is the cluster alone at 1 mol/L, and the etchant together with its waters at 1 mol/L, each in the continuum.", "cluster": {"centre": "Si2", "centre's_charge": 2.03, "centre's_neighbours": [{"atoms": "Si2–O21", "group": "O(Si), which leaves", "length_ang": 1.613, "bond_order": 0.74, "charge": -1.01, "hydrogen_bonds_accepted": 0}, {"atoms": "Si2–F1", "group": "F", "length_ang": 1.592, "bond_order": 0.66, "charge": -0.57, "hydrogen_bonds_accepted": 0, "angle_from_the_leaving_atom": 108}, {"atoms": "Si2–O3", "group": "O(Si)", "length_ang": 1.613, "bond_order": 0.74, "charge": -1.01, "hydrogen_bonds_accepted": 0, "angle_from_the_leaving_atom": 111}, {"atoms": "Si2–O20", "group": "O(Si)", "length_ang": 1.613, "bond_order": 0.74, "charge": -1.01, "hydrogen_bonds_accepted": 0, "angle_from_the_leaving_atom": 111}], "highest_filled_eV": -11.425, "lowest_empty_eV": 0.795}, "etchant_with_its_waters": {"molecules": "H₃PO₄ + 3 H₂O", "highest_filled_eV": -11.023, "imaginary_modes_counted_as_real_per_cm": ["14i"]}}, "mechanism": "associative: the centre takes a new group, and the bond breaks afterwards", "lowest_path_found": [{"point": "the reactants' complex", "molecules": "Si₈H₇O₁₂F + H₃PO₄ + 3 H₂O", "free_energy_at_25_C_kJ_per_mol": {"ωB97M-V": 24.1, "PBE0-D3(BJ)": 25.2, "r²SCAN-D4": 23.5, "LC-ωPBE-D3(BJ)": 21.4, "ωB97M-V in C-PCM": 32.4}, "energy_without_thermal_terms_by_ωB97M-V_kJ_per_mol": -34.8, "centre": "Si2", "centre's_charge": 2.01, "centre's_neighbours": [{"atoms": "Si2–O21", "group": "O(Si), which leaves", "length_ang": 1.61, "bond_order": 0.74, "charge": -1.0, "hydrogen_bonds_accepted": 0}, {"atoms": "Si2–F1", "group": "F", "length_ang": 1.592, "bond_order": 0.65, "charge": -0.56, "hydrogen_bonds_accepted": 0, "angle_from_the_leaving_atom": 108}, {"atoms": "Si2–O3", "group": "O(Si)", "length_ang": 1.609, "bond_order": 0.74, "charge": -1.01, "hydrogen_bonds_accepted": 0, "angle_from_the_leaving_atom": 113}, {"atoms": "Si2–O20", "group": "O(Si)", "length_ang": 1.622, "bond_order": 0.73, "charge": -1.01, "hydrogen_bonds_accepted": 0, "angle_from_the_leaving_atom": 110}]}, {"point": "saddle 1", "what": "Between the two ends of its descents, Si2–O24 forms.", "unstable_mode_per_cm": "112i", "that_mode_mostly_changes": ["Si2–O24"], "free_energy_at_25_C_kJ_per_mol": {"ωB97M-V": 54.6, "PBE0-D3(BJ)": 56.9, "r²SCAN-D4": 53.2, "LC-ωPBE-D3(BJ)": 54.9, "ωB97M-V in C-PCM": 57.0}, "energy_without_thermal_terms_by_ωB97M-V_kJ_per_mol": -13.4, "centre": "Si2", "centre's_charge": 1.96, "centre's_neighbours": [{"atoms": "Si2–O21", "group": "O(Si), which leaves", "length_ang": 1.627, "bond_order": 0.7, "charge": -1.0, "hydrogen_bonds_accepted": 0}, {"atoms": "Si2–F1", "group": "F", "length_ang": 1.616, "bond_order": 0.62, "charge": -0.56, "hydrogen_bonds_accepted": 1, "angle_from_the_leaving_atom": 116}, {"atoms": "Si2–O3", "group": "O(Si)", "length_ang": 1.624, "bond_order": 0.7, "charge": -1.0, "hydrogen_bonds_accepted": 0, "angle_from_the_leaving_atom": 119}, {"atoms": "Si2–O20", "group": "O(Si)", "length_ang": 1.67, "bond_order": 0.64, "charge": -1.01, "hydrogen_bonds_accepted": 0, "angle_from_the_leaving_atom": 101}, {"atoms": "Si2–O24", "group": "O(P)", "length_ang": 2.195, "bond_order": 0.26, "charge": -0.99, "hydrogen_bonds_accepted": 0, "angle_from_the_leaving_atom": 84}]}, {"point": "intermediate 1", "what": "an adduct", "molecules": "Si₈H₁₀PO₁₆F + 3 H₂O", "free_energy_at_25_C_kJ_per_mol": {"ωB97M-V": 52.7, "PBE0-D3(BJ)": 52.5, "r²SCAN-D4": 49.0, "LC-ωPBE-D3(BJ)": 49.8, "ωB97M-V in C-PCM": 55.6}, "energy_without_thermal_terms_by_ωB97M-V_kJ_per_mol": -17.1, "centre": "Si2", "centre's_charge": 1.94, "centre's_neighbours": [{"atoms": "Si2–O21", "group": "O(Si), which leaves", "length_ang": 1.648, "bond_order": 0.67, "charge": -1.01, "hydrogen_bonds_accepted": 0}, {"atoms": "Si2–F1", "group": "F", "length_ang": 1.642, "bond_order": 0.59, "charge": -0.57, "hydrogen_bonds_accepted": 1, "angle_from_the_leaving_atom": 118}, {"atoms": "Si2–O3", "group": "O(Si)", "length_ang": 1.646, "bond_order": 0.67, "charge": -1.01, "hydrogen_bonds_accepted": 0, "angle_from_the_leaving_atom": 120}, {"atoms": "Si2–O20", "group": "O(Si)", "length_ang": 1.706, "bond_order": 0.6, "charge": -1.02, "hydrogen_bonds_accepted": 0, "angle_from_the_leaving_atom": 96}, {"atoms": "Si2–O24", "group": "O(P)", "length_ang": 1.894, "bond_order": 0.42, "charge": -0.96, "hydrogen_bonds_accepted": 0, "angle_from_the_leaving_atom": 89}]}, {"point": "saddle 2", "what": "Between the two ends of its descents, Si2–O21 breaks, H39 moves from O25 to O21 and H45 moves from O29 to O26.", "unstable_mode_per_cm": "416i", "that_mode_mostly_changes": ["O25–H39", "O21–H39"], "free_energy_at_25_C_kJ_per_mol": {"ωB97M-V": 75.5, "PBE0-D3(BJ)": 67.1, "r²SCAN-D4": 60.3, "LC-ωPBE-D3(BJ)": 68.7, "ωB97M-V in C-PCM": 79.9}, "energy_without_thermal_terms_by_ωB97M-V_kJ_per_mol": 14.9, "centre": "Si2", "centre's_charge": 1.94, "centre's_neighbours": [{"atoms": "Si2–O21", "group": "OH(Si), which leaves", "length_ang": 1.947, "bond_order": 0.38, "charge": -0.9, "hydrogen_bonds_accepted": 0}, {"atoms": "Si2–F1", "group": "F", "length_ang": 1.706, "bond_order": 0.5, "charge": -0.6, "hydrogen_bonds_accepted": 1, "angle_from_the_leaving_atom": 177}, {"atoms": "Si2–O3", "group": "O(Si)", "length_ang": 1.634, "bond_order": 0.7, "charge": -1.01, "hydrogen_bonds_accepted": 0, "angle_from_the_leaving_atom": 88}, {"atoms": "Si2–O20", "group": "O(Si)", "length_ang": 1.634, "bond_order": 0.69, "charge": -1.01, "hydrogen_bonds_accepted": 0, "angle_from_the_leaving_atom": 88}, {"atoms": "Si2–O24", "group": "O(P)", "length_ang": 1.654, "bond_order": 0.68, "charge": -0.97, "hydrogen_bonds_accepted": 0, "angle_from_the_leaving_atom": 87}], "other_changing_bonds": [{"atoms": "O21–H39", "length_ang": 1.141, "bond_order": 0.47}, {"atoms": "O25–H39", "length_ang": 1.283, "bond_order": 0.35}, {"atoms": "O26–H45", "length_ang": 1.379, "bond_order": 0.27}, {"atoms": "O29–H45", "length_ang": 1.082, "bond_order": 0.55}]}, {"point": "the products' complex", "molecules": "Si₈H₁₀PO₁₆F + 3 H₂O", "free_energy_at_25_C_kJ_per_mol": {"ωB97M-V": 22.6, "PBE0-D3(BJ)": 11.8, "r²SCAN-D4": 10.5, "LC-ωPBE-D3(BJ)": 18.4, "ωB97M-V in C-PCM": 19.8}, "energy_without_thermal_terms_by_ωB97M-V_kJ_per_mol": -37.5, "centre": "Si2", "centre's_charge": 2.03, "centre's_neighbours": [{"atoms": "Si2–O21", "group": "OH(Si), which leaves", "length_ang": 4.511, "bond_order": 0, "charge": -0.91, "hydrogen_bonds_accepted": 1}, {"atoms": "Si2–F1", "group": "F", "length_ang": 1.596, "bond_order": 0.65, "charge": -0.57, "hydrogen_bonds_accepted": 0}, {"atoms": "Si2–O3", "group": "O(Si)", "length_ang": 1.606, "bond_order": 0.75, "charge": -1.01, "hydrogen_bonds_accepted": 0}, {"atoms": "Si2–O20", "group": "O(Si)", "length_ang": 1.603, "bond_order": 0.75, "charge": -1.01, "hydrogen_bonds_accepted": 0}, {"atoms": "Si2–O26", "group": "O(P)", "length_ang": 1.623, "bond_order": 0.71, "charge": -0.97, "hydrogen_bonds_accepted": 0}]}], "barrier": {"at_25_C_kJ_per_mol": {"ωB97M-V": 75.5, "PBE0-D3(BJ)": 67.1, "r²SCAN-D4": 60.3, "LC-ωPBE-D3(BJ)": 68.7, "ωB97M-V in C-PCM": 79.9}, "range_over_the_methods_kJ_per_mol": 19.6, "that_range_as_percent_of_ωB97M-V's_barrier": 26, "by_ωB97M-V_it_runs": "from the separate reactants to saddle 2", "its_parts_by_ωB97M-V_kJ_per_mol": {"energy_in_a_vacuum": -30.7, "the_continuum": 45.5, "zero_point_energy": -2.6, "thermal_enthalpy": -4.2, "minus_T_times_entropy": 67.4}, "the_same_rise_by_the_structures'_B3LYP-D4_kJ_per_mol": 62.5}, "rates": [{"celsius": 25, "barrier_by_ωB97M-V_kJ_per_mol": 75.5, "log10_of_the_rate_per_second_with_1_mol_per_L_of_etchant": {"ωB97M-V": -0.4, "PBE0-D3(BJ)": 1.0, "r²SCAN-D4": 2.2, "LC-ωPBE-D3(BJ)": 0.8, "ωB97M-V in C-PCM": -1.2}, "log10_of_the_dilute_rate_constant_from_the_separate_reactants_by_ωB97M-V_L_per_mol_s": -0.4}, {"celsius": 80, "barrier_by_ωB97M-V_kJ_per_mol": 88.1, "log10_of_the_rate_per_second_with_1_mol_per_L_of_etchant": {"ωB97M-V": -0.2, "PBE0-D3(BJ)": 1.1, "r²SCAN-D4": 2.1, "LC-ωPBE-D3(BJ)": 0.9, "ωB97M-V in C-PCM": -0.8}}, {"celsius": 160, "barrier_by_ωB97M-V_kJ_per_mol": 106.4, "log10_of_the_rate_per_second_with_1_mol_per_L_of_etchant": {"ωB97M-V": 0.1, "PBE0-D3(BJ)": 1.1, "r²SCAN-D4": 2.0, "LC-ωPBE-D3(BJ)": 0.9, "ωB97M-V in C-PCM": -0.4}}], "net_reaction": {"about": "That bond's reaction with the neutral reagent, between separate molecules in the continuum with no explicit water, each at 1 mol/L but for water, which is pure. Against eight measured equilibria, ωB97M-V's net reactions are 28 kJ/mol (109%) too favourable for the four in which HF replaces a borate's OH, and 6 (47%) off on average for the rest.", "smiles": "F[Si]12O[SiH]3O[SiH]4O[SiH]5O[SiH](O3)O[SiH](O[SiH](O5)O[SiH](O4)O1)O2 + O=P(O)(O)O >> O=P(O)(O)O[Si]1(F)O[SiH]2O[SiH]3O[SiH](O)O[SiH]4O[SiH](O3)O[SiH](O2)O[SiH](O4)O1", "free_energy_at_25_C_kJ_per_mol": {"ωB97M-V": 30.1, "PBE0-D3(BJ)": 23.3, "r²SCAN-D4": 24.6, "LC-ωPBE-D3(BJ)": 27.1, "ωB97M-V in C-PCM": 32.0}, "energy_without_thermal_terms_by_ωB97M-V_kJ_per_mol": -22.7}, "other_saddles_or_held_points": {"about": "These are the structures' own B3LYP-D4 energies, with no thermal terms, above the reactants' complex. None is on the paths above.", "list": [{"between": ["an adduct", "a side reaction's product"], "is_a_saddle": true, "energy_kJ_per_mol": 46.7, "changing_bonds_ang": ["Si–O 2.18"]}, {"between": ["the products' complex", "an adduct"], "is_a_saddle": true, "energy_kJ_per_mol": 53.4, "changing_bonds_ang": ["Si–O 2.09"]}]}, "starts_in_the_search": 11517, "series": ["SiF with three bridges to a siloxane cage, in which what changes is the cage", "SiF–O at a corner of the cube Si₈O₁₂, whose other corners bear H with each etchant"], "structures_ang": {"the separate cluster": ["F 2.967 1.187 -2.805", "Si 1.857 0.744 -1.755", "O 2.421 1.048 -0.274", "Si 2.157 0.998 1.343", "O 1.902 -0.551 1.775", "Si 1.023 -1.920 1.645", "O -0.522 -1.598 2.054", "Si -1.900 -0.762 1.796", "O -1.592 0.832 1.956", "Si -0.767 2.156 1.484", "O 0.831 1.881 1.676", "O -1.067 2.435 -0.096", "Si -1.033 1.926 -1.643", "O -1.895 0.550 -1.776", "Si -2.157 -0.998 -1.330", "O -2.419 -1.051 0.277", "O -0.831 -1.882 -1.683", "Si 0.759 -2.168 -1.483", "O 1.067 -2.430 0.095", "O 1.586 -0.833 -1.956", "O 0.522 1.602 -2.049", "H 3.316 1.538 2.045", "H 1.571 -2.949 2.523", "H -2.918 -1.173 2.758", "H -1.174 3.310 2.280", "H -1.569 2.953 -2.529", "H -3.313 -1.531 -2.044", "H 1.178 -3.313 -2.282"], "the reactants' complex": ["F 1.775 2.287 -0.318", "Si 0.478 1.611 0.310", "O -0.594 1.357 -0.862", "Si -1.913 0.578 -1.429", "O -3.228 1.295 -0.777", "Si -3.899 1.852 0.604", "O -4.326 0.579 1.530", "Si -3.901 -0.808 2.276", "O -3.162 -1.790 1.204", "Si -1.884 -2.091 0.233", "O -1.859 -0.978 -0.958", "O -0.517 -1.968 1.111", "Si 0.527 -1.050 1.958", "O -0.217 -0.520 3.312", "Si -1.485 0.249 3.989", "O -2.865 -0.458 3.486", "O -1.482 1.810 3.511", "Si -1.464 2.922 2.321", "O -2.801 2.751 1.407", "O -0.147 2.658 1.379", "O 0.927 0.260 1.063", "O 3.089 -2.102 -2.915", "P 1.836 -2.003 -1.948", "O 0.792 -2.958 -2.376", "O 2.316 -2.286 -0.482", "O 1.427 -0.489 -1.911", "O 0.879 0.762 -4.127", "O 4.866 -0.183 -2.323", "O 4.095 -0.586 0.319", "H -1.963 0.667 -2.884", "H -5.075 2.659 0.291", "H -5.089 -1.465 2.813", "H -1.997 -3.431 -0.334", "H 1.718 -1.803 2.324", "H -1.391 0.178 5.445", "H -1.398 4.266 2.884", "H 3.789 -1.407 -2.752", "H 1.209 -0.047 -2.793", "H 3.009 -1.630 -0.122", "H 1.437 0.472 -4.867", "H -0.032 0.604 -4.425", "H 4.625 0.674 -2.711", "H 5.796 -0.322 -2.566", "H 4.455 -0.316 -0.557", "H 3.644 0.199 0.666"], "saddle 1": ["F 1.734 2.462 -1.374", "Si 0.831 1.522 -0.418", "O -0.737 1.324 -0.794", "Si -2.095 0.448 -0.706", "O -3.082 1.166 0.379", "Si -3.086 2.032 1.766", "O -3.035 0.992 3.026", "Si -2.326 -0.344 3.637", "O -2.131 -1.426 2.430", "Si -1.292 -1.941 1.135", "O -1.744 -1.069 -0.182", "O 0.296 -1.722 1.397", "Si 1.603 -0.760 1.562", "O 1.493 0.004 3.002", "Si 0.549 0.846 4.032", "O -0.862 0.048 4.238", "O 0.237 2.315 3.403", "Si -0.167 3.178 2.069", "O -1.773 2.990 1.810", "O 0.682 2.649 0.806", "O 1.617 0.331 0.361", "O 1.838 -1.315 -4.018", "P 1.880 -0.996 -2.482", "O 1.079 0.227 -2.172", "O 1.414 -2.279 -1.704", "O 3.387 -0.910 -2.105", "O -0.588 -1.732 -4.813", "O -1.079 -2.889 -2.346", "O 4.343 1.477 -2.051", "H -2.757 0.356 -2.004", "H -4.303 2.836 1.842", "H -3.161 -0.914 4.691", "H -1.572 -3.352 0.882", "H 2.825 -1.558 1.523", "H 1.226 0.984 5.319", "H 0.110 4.592 2.320", "H 0.896 -1.436 -4.394", "H 3.789 0.031 -2.079", "H 0.478 -2.578 -1.919", "H -1.098 -0.915 -4.928", "H -0.931 -2.141 -3.985", "H -1.617 -2.371 -1.719", "H -1.397 -3.804 -2.281", "H 3.569 2.031 -1.843", "H 4.959 1.616 -1.314"], "intermediate 1": ["F 1.793 2.448 -1.370", "Si 0.875 1.378 -0.529", "O -0.739 1.239 -0.820", "Si -2.096 0.376 -0.722", "O -3.096 1.107 0.343", "Si -3.082 2.015 1.704", "O -3.040 1.012 2.994", "Si -2.351 -0.319 3.636", "O -2.156 -1.426 2.452", "Si -1.311 -1.976 1.174", "O -1.755 -1.138 -0.168", "O 0.276 -1.763 1.437", "Si 1.595 -0.811 1.597", "O 1.472 -0.020 3.022", "Si 0.524 0.858 4.019", "O -0.889 0.068 4.246", "O 0.218 2.307 3.346", "Si -0.143 3.109 1.956", "O -1.761 2.961 1.713", "O 0.701 2.507 0.737", "O 1.655 0.235 0.366", "O 1.755 -1.161 -3.990", "P 1.902 -0.949 -2.453", "O 1.126 0.285 -2.056", "O 1.439 -2.236 -1.702", "O 3.415 -0.871 -2.139", "O -0.671 -1.538 -4.699", "O -1.022 -2.888 -2.316", "O 4.374 1.493 -2.092", "H -2.761 0.251 -2.017", "H -4.292 2.833 1.762", "H -3.202 -0.862 4.691", "H -1.599 -3.391 0.954", "H 2.800 -1.636 1.612", "H 1.194 1.031 5.306", "H 0.156 4.528 2.160", "H 0.785 -1.266 -4.328", "H 3.835 0.071 -2.122", "H 0.500 -2.550 -1.917", "H -1.190 -0.718 -4.720", "H -0.977 -2.023 -3.897", "H -1.564 -2.417 -1.654", "H -1.305 -3.816 -2.291", "H 3.602 2.042 -1.857", "H 5.009 1.620 -1.368"], "saddle 2": ["F -1.556 0.933 -0.915", "Si -0.072 0.564 -0.160", "O 0.426 -0.386 -1.393", "Si 0.104 -1.618 -2.395", "O -1.267 -2.369 -1.920", "Si -2.059 -3.164 -0.737", "O -1.105 -4.353 -0.159", "Si 0.250 -4.927 0.542", "O 1.541 -4.497 -0.357", "Si 2.330 -3.293 -1.125", "O 1.352 -2.671 -2.277", "O 2.693 -2.122 -0.053", "Si 2.437 -1.119 1.200", "O 1.557 -1.899 2.322", "Si 0.409 -2.895 2.905", "O 0.401 -4.273 2.029", "O -1.046 -2.168 2.757", "Si -1.848 -1.206 1.703", "O -2.402 -2.121 0.469", "O -0.787 -0.119 1.140", "O 1.648 0.239 0.693", "O 0.554 3.893 1.665", "P 1.313 3.236 0.458", "O 0.309 2.173 -0.147", "O 2.500 2.468 1.017", "O 1.625 4.242 -0.619", "O -2.115 3.551 -1.411", "O -1.688 4.979 0.940", "O -0.014 4.619 -2.414", "H -0.033 -1.179 -3.781", "H -3.296 -3.730 -1.267", "H 0.183 -6.382 0.647", "H 3.548 -3.816 -1.739", "H 3.716 -0.694 1.773", "H 0.669 -3.208 4.307", "H -2.973 -0.571 2.386", "H -0.323 4.350 1.416", "H -2.946 3.626 -1.908", "H 2.166 1.234 0.903", "H -1.968 2.592 -1.252", "H -0.884 4.179 -2.086", "H -1.946 4.480 0.130", "H -2.397 4.813 1.581", "H 0.267 4.154 -3.221", "H 0.729 4.455 -1.645"], "the products' complex": ["F 0.001 2.685 2.851", "Si 0.184 1.842 1.508", "O -1.262 1.375 0.987", "Si -2.661 0.600 1.356", "O -2.349 -0.439 2.571", "Si -1.557 -1.731 3.176", "O -1.985 -3.060 2.335", "Si -1.997 -3.702 0.832", "O -3.039 -2.853 -0.090", "Si -3.367 -1.493 -0.930", "O -3.153 -0.199 0.038", "O -2.345 -1.383 -2.191", "Si -0.809 -1.133 -2.690", "O 0.235 -1.835 -1.653", "Si 0.756 -2.757 -0.426", "O -0.498 -3.583 0.204", "O 1.405 -1.792 0.721", "Si 1.331 -0.991 2.135", "O 0.047 -1.488 3.000", "O 1.157 0.605 1.812", "O -0.513 0.468 -2.733", "O 1.561 1.453 -1.488", "P 1.517 2.859 -0.989", "O 0.662 3.835 -1.840", "O 2.888 3.560 -0.860", "O 0.870 2.881 0.466", "O 3.692 -0.159 -0.863", "O 4.680 2.127 0.191", "O -1.675 2.909 -2.296", "H -3.672 1.568 1.772", "H -1.887 -1.907 4.587", "H -2.411 -5.100 0.898", "H -4.744 -1.537 -1.414", "H -0.674 -1.734 -4.020", "H 1.779 -3.693 -0.892", "H 2.563 -1.190 2.891", "H -1.456 1.960 -2.460", "H -0.304 3.509 -2.026", "H 3.642 2.992 -0.404", "H 2.866 0.320 -1.107", "H 0.307 0.818 -2.277", "H 4.406 1.211 -0.087", "H 4.615 2.139 1.159", "H -2.207 2.914 -1.484", "H 3.403 -0.870 -0.270"]}, "run_times": ["search by a learned potential (OrbMol-v2) plus a model of solvation (45 atoms): 1,297 s on 32 vCPUs (Intel Xeon).", "convergence of saddles, with the descents to their ends, by B3LYP-D4 in C-PCM water, in PySCF, 5 runs (45 atoms): 4,153 to 14,380 s each on 32 vCPUs (AMD EPYC, Intel Xeon).", "relaxation of the lowest candidates by B3LYP-D4 in C-PCM water, in PySCF, 4 runs (36 to 45 atoms): 2,307 to 6,099 s each on 32 vCPUs (AMD EPYC, Intel Xeon).", "vibrations by B3LYP-D4 in C-PCM water, in PySCF, 35 runs (28 to 45 atoms): 860 to 3,934 s each on 32 vCPUs (AMD EPYC, Intel Xeon).", "def2-TZVPD single points in PySCF, in four functionals in SMD water, and in ωB97M-V also in C-PCM and a vacuum, 7 runs (36 to 45 atoms): 1,092 to 2,306 s each on 32 vCPUs (AMD EPYC).", "search by a learned potential (OrbMol-v2) plus a model of solvation, 4 runs (17 to 36 atoms): 300 to 1,488 s each on 16 vCPUs (AMD EPYC, Intel Xeon).", "relaxation of the lowest candidates by B3LYP-D4 in C-PCM water, in PySCF (28 atoms): 139 s on 16 vCPUs (AMD EPYC).", "relaxation of the lowest candidates by B3LYP-D4 in C-PCM water, in PySCF, 3 runs (8 to 17 atoms): 66 to 276 s each on 4 vCPUs (AMD EPYC, Intel Xeon).", "vibrations by B3LYP-D4 in C-PCM water, in PySCF, 2 runs (17 atoms): 212 to 213 s each on 16 vCPUs (AMD EPYC).", "def2-TZVPD single points in PySCF, in four functionals in SMD water, and in ωB97M-V also in C-PCM and a vacuum, 3 runs (8 to 17 atoms): 177 to 293 s each on 4 vCPUs (AMD EPYC, Intel Xeon).", "search by a learned potential (OrbMol-v2) plus a model of solvation (8 atoms): 161 s on 4 vCPUs (AMD EPYC).", "vibrations by B3LYP-D4 in C-PCM water, in PySCF (8 atoms): 79 s on 4 vCPUs (AMD EPYC).", "def2-TZVPD single points in PySCF, in four functionals in SMD water, and in ωB97M-V also in C-PCM and a vacuum (28 atoms): 1,196 s on 16 vCPUs (AMD EPYC)."]}